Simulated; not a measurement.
{"material": "amorphous La₈₂Hf₁₈ oxide", "nominal_atomic_percent": {"Hf": 6.95, "La": 31.66, "O": 61.39}, "how_its_cells_were_made": "The learned potential PET-MAD-S 1.6 cooled 6 melts of about 101 atoms (starting temperature 3500 to 4000 K) at 81 to 260 K/ps, with its pressure corrected to DFT's, to 45% of their starting temperature, and then to 300 K in a few ps. VASP, in r²SCAN+rVV10 without spin, then relaxed each glass's atoms and volume at 0 K. Springs kept the hot anions from pairing. So fast a quench leaves more disorder than a real glass has, and the composition may really crystallise or unmix.", "cell": "Number 4 of 6. One cell's values scatter about the glass's.", "atoms_in_the_cell": {"Hf": 7, "La": 32, "O": 62}, "structure": {"method": "A learned potential's quench, last relaxed in r²SCAN+rVV10 by our DFT code.", "cubic_cell_side_angstrom": 11.729, "positions_angstrom": {"Hf": [[1.87, 9.64, 5.86], [2.01, 4.9, 9.87], [0.57, 0.89, 5.46], [1.05, 10.94, 11.62], [1.85, 7.99, 0.59], [10.35, 3.62, 11.04], [4.53, 3.25, 8.55]], "La": [[9.51, 10.67, 5.24], [4.3, 1.42, 0.05], [6.67, 6.05, 10.67], [10.91, 5.79, 2.76], [8.35, 7.37, 8.01], [3.83, 2.98, 4.23], [10.48, 10.47, 8.66], [9.94, 1.23, 2.01], [8.85, 9.96, 0.31], [7.69, 7.55, 2.76], [3.42, 11.25, 8.66], [11.03, 7.26, 6.16], [3.26, 7.06, 3.84], [2.93, 11.5, 3.01], [0.38, 1.99, 8.67], [6.44, 5.37, 5.4], [1.3, 8.31, 9.03], [1.3, 2.95, 1.65], [6.32, 1.33, 6.17], [9.95, 3.39, 4.97], [4.89, 9.34, 0.26], [11.31, 9.36, 2.68], [10.39, 6.98, 10.98], [1.8, 4.76, 6.31], [5.47, 9.58, 5.57], [4.44, 6.93, 8.02], [6.78, 11.64, 2.78], [7.67, 1.5, 10.58], [7.45, 3.84, 2.06], [4.25, 4.83, 1.25], [6.72, 9.92, 8.99], [8.35, 3.94, 8.1]], "O": [[8.55, 5.39, 3.55], [3.16, 9.1, 7.43], [3.72, 2.54, 1.99], [2.52, 3.97, 11.6], [8.25, 8.08, 10.35], [11.02, 11.09, 0.85], [9.11, 5.7, 6.68], [7.92, 0.31, 0.77], [10.84, 3.41, 2.83], [5.42, 7.99, 10.01], [5.89, 7.52, 4.3], [0.91, 11.51, 9.65], [11.57, 5.25, 5.09], [10.01, 8.33, 4.44], [0.29, 9.32, 7.07], [9.71, 7.82, 1.45], [7.98, 1.92, 3.21], [0.13, 4.2, 9.66], [4.72, 11.31, 1.57], [4.61, 3.02, 6.57], [7.24, 11.05, 5.08], [1.97, 6.25, 8.15], [10.53, 1.08, 4.48], [10.94, 0.31, 7.09], [7.73, 3.24, 5.96], [8.87, 5.17, 10.14], [0.37, 2.72, 6.39], [10.97, 5.1, 0.54], [0.08, 8.96, 11.18], [1.73, 1.67, 3.94], [5.55, 4.38, 3.47], [11.48, 2.19, 0.06], [1.76, 9.83, 1.57], [6.22, 8.24, 7.23], [6.9, 9.36, 1.49], [6.58, 6.07, 1.17], [8.84, 9.59, 7.32], [8.54, 11.13, 9.89], [9.71, 2.41, 9.4], [5.45, 11.19, 7.43], [8.82, 2.88, 0.39], [2.36, 3.55, 8.3], [6.52, 5.53, 8.07], [0.66, 10.68, 4.48], [2.09, 11.66, 6.58], [5.85, 3.26, 0.14], [3.97, 5.8, 5.83], [4.21, 5.01, 9.61], [2.59, 4.86, 3.09], [10.72, 7.66, 8.7], [1.52, 6.66, 10.81], [6.44, 2.5, 8.65], [5.31, 11.11, 10.41], [3.63, 7.39, 1.26], [9.22, 10.66, 2.87], [4.89, 0.83, 4.33], [2.63, 9.54, 10.82], [3.77, 1.67, 9.44], [3.4, 9.55, 4.42], [0.86, 7.34, 2.14], [1.51, 7.69, 5.23], [2.09, 0.69, 0.75]]}}, "density": {"method": "The volume that VASP's r²SCAN+rVV10 gave after the learned potential's quench.", "known_error": "It was 4% from the measured density (root mean square) in 45 oxide glasses and dense films.", "g_per_cm3": 6.88}, "thermal_conductivity": {"method": "Calculated by the harmonic theory of Allen and Feldman, in r²SCAN+rVV10 without spin, by our plane-wave PAW DFT code. That relaxed the cell's atoms again at its volume, to 0.003 eV/Å, and found its force constants by perturbation theory, at 500 eV and Γ. They were interpolated to 4×4×4 wavevectors, with the long-ranged forces of the Born charges. A mode's diffusivity sums its couplings to the others by the heat flux, and we gave that sum's delta function a Gaussian's standard deviation of 0.8 meV, which is four spacings of the lower half of the modes. The modes have Bose–Einstein statistics, and the structure is frozen at every temperature. Anharmonicity, the long free paths of sound waves, any electrons' heat and a film's interfaces are left out.", "known_error": "It usually reads low, and it failed its check on films. For about 55 bulk oxide glasses at room temperature, it gave a median 0.8 of the measured value, and 0.65 to 1.1 for eight in ten. About a quarter of those were measured as diffusivities, which we multiplied by our own heat capacities. For 19 oxide and nitride films the median was 0.8 too, but that range was 0.5 to 1.6, and it predicted the changes between one laboratory's films no better than assuming none. In–Zn and In–Ga–Zn oxides read 0.45 to 0.75, and no oxide of Hf or Zr could be checked. Other temperatures are nearly unchecked, and the cold values can be much lower still, as Si₃N₄'s was at 100 K.", "at_300_k_w_per_m_k": 0.774, "along_x_y_and_z_at_300_k_w_per_m_k": [0.728, 0.786, 0.808], "by_temperature_w_per_m_k": {"100 K": 0.458, "150 K": 0.595, "200 K": 0.682, "250 K": 0.737, "300 K": 0.774, "400 K": 0.816, "500 K": 0.838, "600 K": 0.851}}, "dielectric_response": {"method": "Perturbation theory in r²SCAN+rVV10 by our DFT code, on a shifted 2×2×2 mesh, with the ions' part from the harmonic modes at Γ. One soft mode can dominate that part in a cell.", "known_error": "These weren't themselves checked against measurements. In 356 oxide cells both constants were a median 2% above those of a method in VASP, whose static constant erred by about 25% against measured oxides. That one was 1.6 to 1.8 times too high for five of nine films with much La or Zr, and only 0.4 to 0.6 of the four highest measured constants, those of Nb₂O₅, SrTa₂O₆, LaLuO₃ and a bismuth borate.", "electronic_dielectric_constant": 4.38, "static_dielectric_constant": 27.0, "mean_born_charges_e": {"Hf": 4.84, "La": 4.11, "O": -2.67}}, "notes_on_the_results": {"remarks": ["2 of the 6 melts showed Bragg peaks at first, and ended amorphous only when cooled again, faster."]}, "run_times": ["r²SCAN+rVV10 relaxation, perturbation theory with a field and Allen–Feldman sums in our DFT code (101 atoms): 865 s on 16 vCPUs (AMD EPYC)."]}